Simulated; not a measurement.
{"formula": "Sr2Pd5Cu2Bi", "space_group": "P4/mbm", "property": "optical response and colour of a metal", "method": {"name": "r²SCAN", "program": "dft", "known_error": "In our tests on 21 metals, its reflectance near 633 nm missed the measured one by 4 percentage points in the median, but by 19 to 28 in copper, TiN and AuAl₂, and in an earlier test by 38 in VN."}, "notes": ["The spectrum is that of independent particles, without local fields or spin–orbit coupling. The free electrons' damping isn't calculated, but taken as 0.1 eV. The transitions between bands are smeared by 0.1 eV, and their lifetimes, which would smooth peaks and dips, are left out.", "A reflectance is a flat surface's at normal incidence, and the colour is that of its mirror reflection in daylight. They and ε are means over polarisations. The film is free-standing and has that mean ε, and the sunlight is AM1.5G. The sphere is far smaller than the wavelength, and a value for a range is a mean over photon energy.", "r²SCAN puts the filled d bands of Cu too high, so any transitions from them begin too low, in a true metal by some tenths of an eV.", "The lowest plasmon is taken as the first energy at which ε₁ rises through zero with an ε₂ under 2, or under 5 if that zero is sharp. The strongest peak of energy loss can lie far higher. Over 8 eV ε₁ often grazes zero, so the plasmon can be many eV wide, and another zero could have counted. Its energy hasn't been tested against measurement."], "values": {"unscreened_plasma_energy_of_free_electrons_eV": 2.7, "least_unscreened_plasma_energy_over_polarisations_eV": 2.39, "polarisation_of_plasmon_and_onset": "along c", "lowest_plasmon_eV": 8.64, "interband_onset_eV": null, "reflectance_percent": {"450 nm": 51, "550 nm": 54, "633 nm": 55, "650 nm": 55}, "permittivity_at_633_nm": {"ε1": 0.38, "ε2": 23}, "interband_ε2": {"0.5 eV": 35, "0.75 eV": 31, "1 eV": 22, "1.25 eV": 26, "1.5 eV": 30, "2 eV": 22, "3 eV": 14, "5 eV": 5.7}, "colour_CIELAB": {"L*": 79, "a*": 0, "b*": 3, "C*": 3}, "sunlight_absorbed_by_an_opaque_piece_percent": 45, "daylight_through_a_10_nm_film_percent": 23, "width_of_hyperbolic_range_eV": 0.0, "absorption_of_a_small_sphere_in_water_um2_per_um3": {"400 to 700 nm": 15, "700 to 1350 nm": 4.3}, "mean_interband_ε2_from_800_to_2500_nm": 28}, "structure": {"cell": {"a": 9.877, "c": 3.857}, "sites": [["Sr", "4g", 0.176, 0.676, 0], ["Pd", "2c", 0, 0.5, 0.5], ["Pd", "8j", 0.0658, 0.217, 0.5], ["Cu", "4g", 0.379, 0.879, 0], ["Bi", "2a", 0, 0, 0]], "relaxed_in": "r²SCAN", "starting_structure": "a calculated one from the Alexandria database"}, "ground_state": {"method": "r²SCAN", "program": "dft", "energy_above_hull_meV_per_atom": 18, "magnetic_order": "none"}, "notes_on_the_results": {"notes": ["The free electrons' plasma energy is 2.70 eV (2.4 across c and 3.2 along c). The plasmon is given for light polarised along c, where the crystal conducts best. That polarisation's ε₁ first rises through zero at 0.57 eV, but with an ε₂ of 43 that is too damped to count as a plasmon. The lowest zero that is sharp, or has little loss, is the plasmon at 8.64 eV.", "Up to 8 eV, the mean ε₂ of the transitions between bands has a local peak of 30 at 1.5 eV. For light polarised along c, the ε₂ of the transitions between bands is already over 1 at 0.3 eV, the lowest energy that is looked at, so no onset is given. A clear window, in which it stays under 1 just above the plasmon, is looked for only where the plasmon lies under 5 eV.", "At 633 nm, by axis, ε is 2.3 + 21i across c and −3.4 + 26i along c. Depending on the polarisation, it reflects 53% across c and 60% along c, a contrast of 8 points by the unrounded values.", "The absorption of a small sphere of it in water has no strong, clear peak between 0.5 and 5 eV, but rises to 88 μm² per μm³ by 5 eV. The sphere's plasmon needs ε₁ near −3.5 and a small ε₂.", "From 1.56 eV to 2.82 eV, ε₁ is negative for one polarisation and positive for another, and that is the widest of several such stretches. But to count as hyperbolic it has to be larger in size than ε₂ in both, and no such range is 0.05 eV wide. Within that stretch it comes nearest at 1.84 eV, where ε is 2.9 + 22i across c and −3.5 + 27i along c."]}, "run_times": {"this_property": ["r²SCAN single point with independent-particle optics (20 atoms, 192 k-points, 96-point k-mesh for the optics, 345 bands, k·p interpolation between the k-points): 11 min on 4 vCPUs (Intel Xeon)."]}}